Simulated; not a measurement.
{"formula": "Y2IrCu2", "space_group": "C2/c", "property": "Bader charges", "method": {"name": "r²SCAN, with Bader's analysis of the density", "program": "our DFT code", "known_error": "In our tests on over 100 crystals, our DFT code's and VASP's mean charges of an element differed by 0.01 e in the median, and by about 0.3 e at most, in perchlorates, where our DFT code's match a calculation with all the electrons."}, "notes": ["A Bader charge is not an oxidation state: in a salt it's usually smaller, and in an alloy it also counts how the atoms share the space.", "Our own script averages the atoms' charges, and gives any maximum of the density on a bond between two like atoms of a non-metal or metalloid to those atoms.", "Electrons between the atoms, as in an electride, count as an atom's unless the density has a maximum there.", "The values leave out spin–orbit coupling."], "values": {"mean_charges_e": {"Y": 1.62, "Ir": -2.01, "Cu": -0.61}, "mean_basin_volumes_Å3": {"Y": 15.8, "Ir": 28.4, "Cu": 18.0}}, "structure": {"cell": {"a": 9.24, "b": 6.323, "c": 7.051, "beta": 111.5}, "sites": [["Y", "8f", 0.1739, 0.0812, 0.1591], ["Ir", "4e", 0, 0.7356, 0.25], ["Cu", "8f", 0.0781, 0.3744, 0.4421]], "relaxed_in": "r²SCAN", "starting_structure": "a calculated one from the Alexandria database"}, "ground_state": {"method": "r²SCAN", "program": "our DFT code", "energy_above_hull_meV_per_atom": 66, "magnetic_order": "none"}, "run_times": {"this_property": ["Our DFT code, r²SCAN single point with Bader charges (10 atoms, 486 k-points): 16 s on 16 vCPUs (AMD EPYC)."]}}